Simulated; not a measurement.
{"formula": "Rb3PdH5", "space_group": "P4/mbm", "property": "Seebeck coefficient against doping and temperature", "of": {"carriers": "holes"}, "method": {"name": "Boltzmann equation at a constant relaxation time, on r²SCAN's bands with spin–orbit coupling", "program": "The DFT code and BoltzTraP2 26.3.1", "known_error": "In our only tests with gaps over 1 eV in r²SCAN, on three oxides and TiCoSb, whose gaps reach 2.2 eV, it fell short of all 14 measured coefficients, typically by a third."}, "notes": ["BoltzTraP2 interpolated the bands from 57 k-points that symmetry leaves distinct, and misses further points near the edges by about 2 meV.", "Each mass is that of one parabolic band with as many holes and the same conductivity or Seebeck coefficient.", "The values without an axis are for grains of all orientations side by side.", "While one sign of carrier conducts, the coefficient depends on how the relaxation time changes with energy, and not on its length. The second set of values has scattering in proportion to the density of states, which in doped crystals missed measurements by more, nearly always falling short, and sometimes had the wrong sign.", "The highest power factor is sought among the dopings of 10¹⁷ to 10²¹ per cm³ that give the coefficient the carriers' own sign, and leave the Fermi level within 0.5 eV of the gap.", "Doping only moves the Fermi level in the static crystal's bands, which is crude at 10²¹ per cm³. Phonon drag and polarons are left out, and whether the crystal can be so doped or so heated isn't calculated.", "The remaining notes are on the crystal's structure and ground state.", "The gap in r²SCAN is typically 20 to 30% too narrow, by our tests."], "values": {"net_doping_per_cm3": [1e+18, 1e+19, 1e+20, 1e+21], "seebeck_coefficient_microvolt_per_K": {"300 K": [506, 311, 135, 38], "600 K": [602, 405, 215, 71], "900 K": [660, 462, 268, 101]}, "seebeck_coefficient_with_scattering_by_density_of_states_microvolt_per_K": {"300 K": [449, 255, 89, 1], "600 K": [539, 342, 154, 11], "900 K": [593, 395, 202, 34]}, "seebeck_coefficient_by_axis_microvolt_per_K": {"a": {"300 K": [506, 311, 135, 39], "600 K": [602, 405, 216, 70], "900 K": [659, 461, 267, 99]}, "c": {"300 K": [507, 311, 135, 35], "600 K": [602, 404, 215, 73], "900 K": [661, 463, 270, 107]}}, "conductivity_over_relaxation_time_1e18_per_ohm_m_s": {"300 K": [0.024, 0.23, 2.2, 15], "600 K": [0.02, 0.2, 1.9, 14], "900 K": [0.017, 0.17, 1.6, 11]}, "conductivity_over_relaxation_time_by_axis_1e18_per_ohm_m_s": {"a": {"300 K": [0.024, 0.24, 2.3, 16], "600 K": [0.021, 0.21, 2.0, 14], "900 K": [0.017, 0.17, 1.6, 12]}, "c": {"300 K": [0.022, 0.22, 2.1, 14], "600 K": [0.019, 0.19, 1.8, 13], "900 K": [0.016, 0.16, 1.5, 11]}}, "fermi_level_below_the_valence_band_top_eV": {"300 K": [-0.09, -0.03, 0.06, 0.26], "600 K": [-0.24, -0.11, 0.02, 0.24], "900 K": [-0.41, -0.23, -0.05, 0.2]}, "conductivity_mass_in_electron_masses": {"300 K": [1.2, 1.2, 1.3, 1.8], "600 K": [1.4, 1.4, 1.5, 2.1], "900 K": [1.7, 1.7, 1.8, 2.5]}, "seebeck_mass_in_electron_masses": {"300 K": [1.1, 1.1, 1.1, 1.3], "600 K": [1.2, 1.2, 1.2, 1.2], "900 K": [1.2, 1.2, 1.2, 1.2]}, "highest_power_factor_over_relaxation_time_1e10_W_per_m_K2_s": {"300 K": 4.0, "600 K": 10, "900 K": 15}, "doping_at_that_power_factor_per_cm3": {"300 K": 1e+20, "600 K": 3e+20, "900 K": 4e+20}, "seebeck_coefficient_at_that_power_factor_microvolt_per_K": {"300 K": 138, "600 K": 149, "900 K": 168}, "gap_of_these_bands_eV": 3.05}, "structure": {"cell": {"a": 7.727, "c": 6.024}, "sites": [["Rb", "2a", 0, 0, 0], ["Rb", "4h", 0.1841, 0.6841, 0.5], ["Pd", "2d", 0, 0.5, 0], ["H", "2b", 0, 0, 0.5], ["H", "8k", 0.3922, 0.8922, 0.1911]], "relaxed_in": "r²SCAN", "starting_structure": "a measured one, of the deuterated compound, from the Crystallography Open Database"}, "ground_state": {"method": "r²SCAN", "program": "dft", "energy_above_hull_meV_per_atom": 0, "magnetic_order": "none"}, "notes_on_the_results": {"notes": ["The bands have a gap of 3.05 eV, against a gap of 3.07 eV without spin–orbit coupling.", "Within 0.3 eV of their top, the valence bands have maxima at Z (one valley). Valleys with a barrier of under 15 meV between them count as one."]}, "run_times": {"this_property": ["r²SCAN+SOC single point with band energies, 2 runs (18 atoms, 36 k-points): 8 s (bands at 20 k-points) and 22 s (bands at 69 k-points) on 16 vCPUs (AMD EPYC).", "BoltzTraP2, band interpolation and Boltzmann transport (18 atoms, 10 bands, 57 irreducible k-points): 6 s on 4 vCPUs (AMD EPYC).", "BoltzTraP2, band interpolation and search for valleys (18 atoms, 10 bands, 57 irreducible k-points): 2 s on 4 vCPUs (AMD EPYC).", "Together these used 8.5 vCPU-minutes."]}}